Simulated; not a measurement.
{"formula": "Ag2IrF6", "space_group": "P4_2/mnm", "property": "effective masses", "method": {"name": "r²SCAN without spin–orbit coupling or phonons, as the bare bands' conductivity masses, averaged over each edge's carriers at 300 K", "program": "The DFT code and BoltzTraP2 26.3.1", "known_error": "We have no test on magnets or on bands as narrow as its electrons' and holes', whose masses depend strongly on the functional, and whose real carriers often hop as small polarons."}, "notes": ["A carrier's mass is the harmonic mean over directions.", "The distance to the next band is the least at one k-point, among the states within 0.1 eV of the edge.", "The masses are averaged over magnetic domains.", "Spin–orbit coupling on its heavy atoms can change the masses markedly.", "The moments are held in their order, which a real crystal may have lost at 300 K. Another order, even of nearly the same energy, can halve or double a heavy mass.", "Values are capped at 50 mₑ. A heavier mass is only rough, and the interpolation's noise can make it far too light.", "The remaining notes are on the crystal's structure and ground state.", "The magnetic orders were compared without spin–orbit coupling, which is strong on Ir, and can change which is lowest.", "r²SCAN can choose the wrong magnetic order, or give one to a crystal that really has none."], "caution": "Some of these results are doubtful; see the notes after them.", "structure": {"cell": {"a": 5.146, "c": 10.644}, "sites": [["Ag", "4e", 0, 0, 0.3366], ["Ir", "2a", 0, 0, 0], ["F", "4f", 0.2659, 0.2659, 0], ["F", "8j", 0.3227, 0.3227, 0.3611]], "relaxed_in": "r²SCAN", "starting_structure": "a calculated one from the Open Quantum Materials Database"}, "values": {"electron_mass_mₑ": 39, "electron_masses_by_direction_mₑ": {"in the ab plane": 27, "along c": "over 50"}, "electron_density_of_states_mass_mₑ": 21, "effective_density_of_conduction_states_at_300_K_per_cm3": 2.4e+21, "distance_to_the_next_conduction_band_of_its_spin_eV": 0.0, "hole_mass_mₑ": 4.4, "hole_masses_by_direction_mₑ": {"in the ab plane": 13, "along c": 1.9}, "hole_density_of_states_mass_mₑ": 5.6, "effective_density_of_valence_states_at_300_K_per_cm3": 3.4e+20, "distance_to_the_next_valence_band_of_its_spin_eV": 0.06}, "ground_state": {"method": "r²SCAN", "program": "dft", "energy_above_hull_meV_per_atom": 0, "magnetic_order": "antiferromagnetic", "kind_of_order_is_decided_in_this_method": false}, "notes_on_the_results": {"notes": ["Electrons: 26.8 mₑ in the ab plane and 520 along c, with a harmonic mean of 39.2. Their density-of-states mass, with all bands and valleys, is 20.6 mₑ. Two bands of one spin meet at the edge.", "The gap of these bands, 0.30 eV, is well under HSE06's, 1.75, so their edges may be other states than the real ones, or have other shapes.", "The magnetic cell is twice as large as the crystal's primitive cell. That folds the bands, so the next band can be the same one, brought from another wavevector.", "The remaining notes are on the crystal's structure and ground state.", "The magnetic order is undecided, since the lowest states are too close to rank with confidence.", "The gap depends on the order: in r²SCAN and on the same k-points, another state, with a net moment of 1.0 μB per formula unit, has a gap that is 0.11 eV narrower.", "The ground state's band edges weren't searched for again with spin–orbit coupling, so its gap with that may be too wide.", "Without a U, the gap in r²SCAN of a compound with moments on an open d shell can be several times too narrow."]}, "run_times": {"this_property": ["r²SCAN single point with band energies, 9 runs (36 atoms, 64 k-points, spin-polarised): from 38 s (bands at 1 k-point) to 4.5 min (bands at 160 k-points) on 16 vCPUs (AMD EPYC), summing to 27 min.", "BoltzTraP2, band interpolation and Boltzmann transport (36 atoms, 20 bands, 441 irreducible k-points): 15 s on 4 vCPUs (Intel Xeon).", "Together these used 7.2 vCPU-hours."]}}